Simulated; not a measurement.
{"guest": "C", "face": "TaSi₂(10-12)", "about": "C in place of Ta, from the face inwards. That bears on whether it gathers at the face of a growing film of TaSi2, or is buried in it. The face was cut from the crystal with a = 4.80, c = 6.59 Å, with Si outermost.", "method": "Plane-wave PAW DFT in VASP 6.6.1, with its usual datasets at 450 eV. rev-vdW-DF2 made the structures, from the proposals of the learned potential PET-MAD. RPBE, BEEF-vdW and r²SCAN+rVV10 are single points on those, with all lengths scaled to each one's own lattice. The face is an ideal one, in a small cell with no other defect, and energies are electronic unless they say otherwise. The slab is Ta24Si52, 10.2 Å thick with its lowest 24 atoms held, in a cell of 1.02 nm² by 23.9 Å. Its k-mesh is 2×2 shifted for structures and 4×3 shifted for energies, which are extrapolated from a Gaussian smearing of 0.2 eV, and have a dipole correction. The slab's runs have no spin, and each state was tested for a magnet from one start in rev-vdW-DF2. As the clean slab relaxed, an atom moved by 0.37 Å from the ideal cut. Against rev-vdW-DF2's, lengths are +0.6% in RPBE, +0.0% in BEEF-vdW, -0.5% in r²SCAN+rVV10. The guest is counted from CH4 less 2 H2, in the gas, and the atom that it replaces from solid Ta, which needn't be in equilibrium with this compound.", "search": "One Ta atom was replaced in each of 4 of its planes. At each site, PET-MAD relaxed 32 starts up to 1.5 Å off the site, and DFT the lowest one or two that stayed within 2.4 Å of it and left the other atoms on theirs. Any structure in which whole planes of the film had slid was set aside, even if lower, since these values are for the unfaulted film. The guest may be lower between the atoms, on top of the face, or where a neighbour has filled the site, none of which is sought here, and nor is any barrier.", "known_errors": ["Our check against measurements, mostly quoted ones, had only lone atoms in pure metals, with no halogen and only two on a lattice site. It added the interstitials' zero-point energies. For the deepest H's energy against the enthalpy of solution in the bulk, in 14 cases (H), rev-vdW-DF2 was off by a mean 0.11 eV (24% of their mean size), and by 21% in the changes between them, which met our mark. The first figure is 42% in RPBE, 52% in BEEF-vdW and 23% in r²SCAN+rVV10. For the face's state against the deepest, beside the enthalpy of segregation, in 15 cases (C, S, Si and H), rev-vdW-DF2 was off by a mean 0.29 eV (23% of their mean size), and by 56% in the changes between them, which missed our mark. The first figure is 25% in RPBE, 25% in BEEF-vdW and 30% in r²SCAN+rVV10. Those on a lattice site were off by 0.70 eV (50%) and 0.75 eV (79%), against measurements that we had marked beforehand as weak.", "In random samples, the differences between a case's states and tops moved by a mean 0.01 eV (1% of their mean size) and at most 0.10 eV, in 174 cases, with two more k-points each way in rev-vdW-DF2. Lone atoms' formation energies then moved by a mean 0.01 eV (1% of their mean size) and at most 0.14 eV, in 171 cases. The Bader charges' grid wasn't tested.", "Our DFT code, a second code with its own datasets, differed on the energies between states and tops by a mean 0.02 eV (1% of their mean size) and at most 0.14 eV, in 122 cases, and in r²SCAN+rVV10 by a mean 0.02 eV (1% of their mean size) and at most 0.15 eV, in 122 cases. It didn't repeat the formation energies.", "On lattice sites, a larger slab moved those differences in rev-vdW-DF2 by a mean 0.11 eV (13% of their mean size) and at most 0.53 eV, in 18 cases, and the formation energies by a mean 0.09 eV (5% of their mean size) and at most 0.59 eV, in 20 cases.", "Between the atoms, a larger slab moved those differences in rev-vdW-DF2 by a mean 0.08 eV (4% of their mean size) and at most 0.37 eV, in 9 cases, and the formation energies by a mean 0.05 eV (4% of their mean size) and at most 0.20 eV, in 9 cases.", "With three times the starts, on the same potential, 1 of 119 states and 1 of 15 tops were new or over 0.05 eV lower."], "sites": [{"site_under_the_outermost_atoms_Å": 0.8, "the_guest_lies": "beside or over the vacancy, rather than in it", "formation_energy_eV": {"rev-vdW-DF2": 5.01, "RPBE": 5.35, "BEEF-vdW": 5.08, "r²SCAN+rVV10": 5.4, "range": "0.39 eV, 7% of their mean size", "signs": "agree"}, "energy_over_that_at_4.2_Å_eV": {"rev-vdW-DF2": -1.35, "RPBE": -1.37, "BEEF-vdW": -1.59, "r²SCAN+rVV10": -1.53, "range": "0.24 eV, 16% of their mean size", "signs": "agree"}, "in_rev-vdW-DF2": {"move_off_the_site_Å": 1.48, "height_over_the_clean_face's_outermost_atoms_Å": -1.33, "nearest_neighbours_Å": {"Si": [1.82, 1.94, 1.95, 1.96]}, "bader_charge_e": -2.39, "largest_move_of_a_film_atom_Å": 0.83, "it_and_its_neighbours_Å": "C 0.00 0.00 -1.33; Si -1.53 0.99 -1.40; Si 0.27 -1.35 -2.69; Si -0.84 -1.33 -0.17; Si 1.03 1.38 -2.26"}}, {"site_under_the_outermost_atoms_Å": 1.2, "the_guest_lies": "beside or over the vacancy, rather than in it", "formation_energy_eV": {"rev-vdW-DF2": 4.61, "RPBE": 4.92, "BEEF-vdW": 4.72, "r²SCAN+rVV10": 5.08, "range": "0.47 eV, 10% of their mean size", "signs": "agree"}, "energy_over_that_at_4.2_Å_eV": {"rev-vdW-DF2": -1.76, "RPBE": -1.8, "BEEF-vdW": -1.95, "r²SCAN+rVV10": -1.85, "range": "0.19 eV, 10% of their mean size", "signs": "agree"}, "in_rev-vdW-DF2": {"move_off_the_site_Å": 2.18, "height_over_the_clean_face's_outermost_atoms_Å": -0.55, "nearest_neighbours_Å": {"Si": [1.86, 2.04, 2.1], "Ta": [2.13]}, "bader_charge_e": -1.96, "largest_move_of_a_film_atom_Å": 1.11, "it_and_its_neighbours_Å": "C 0.00 0.00 -0.55; Si -1.65 0.82 -0.35; Si -0.63 0.11 -2.49; Si -0.77 -1.94 -0.72; Ta 1.66 -0.96 -1.48"}}, {"site_under_the_outermost_atoms_Å": 3.3, "the_guest_lies": "beside or over the vacancy, rather than in it", "formation_energy_eV": {"rev-vdW-DF2": 5.44, "RPBE": 5.85, "BEEF-vdW": 5.68, "r²SCAN+rVV10": 5.96, "range": "0.52 eV, 9% of their mean size", "signs": "agree"}, "energy_over_that_at_4.2_Å_eV": {"rev-vdW-DF2": -0.92, "RPBE": -0.87, "BEEF-vdW": -0.99, "r²SCAN+rVV10": -0.98, "range": "0.12 eV, 13% of their mean size", "signs": "agree"}, "in_rev-vdW-DF2": {"move_off_the_site_Å": 1.25, "height_over_the_clean_face's_outermost_atoms_Å": -3.31, "nearest_neighbours_Å": {"Si": [1.9, 1.98, 2.05, 2.06]}, "bader_charge_e": -2.18, "largest_move_of_a_film_atom_Å": 1.34, "it_and_its_neighbours_Å": "C 0.00 0.00 -3.31; Si 1.28 0.31 -1.94; Si -1.50 -0.91 -2.39; Si -1.22 1.41 -4.16; Si 0.17 -0.44 -5.31"}}, {"site_under_the_outermost_atoms_Å": 4.2, "the_guest_lies": "beside or over the vacancy, rather than in it", "formation_energy_eV": {"rev-vdW-DF2": 6.36, "RPBE": 6.72, "BEEF-vdW": 6.67, "r²SCAN+rVV10": 6.94, "range": "0.58 eV, 9% of their mean size", "signs": "agree"}, "in_rev-vdW-DF2": {"move_off_the_site_Å": 1.45, "height_over_the_clean_face's_outermost_atoms_Å": -2.92, "nearest_neighbours_Å": {"Si": [1.89, 1.93, 1.98], "Ta": [2.04]}, "bader_charge_e": -2.13, "largest_move_of_a_film_atom_Å": 1.26, "it_and_its_neighbours_Å": "C 0.00 0.00 -2.92; Si -1.81 0.49 -2.69; Si 0.44 1.88 -2.92; Si 1.50 -1.22 -3.30; Ta 0.53 -0.35 -0.98"}}], "doubts": ["Some of these results are doubtful; see the notes after them."], "notes_on_the_results": {"doubts": ["The state at 0.8 Å isn't the lowest that was found. A structure with one of the film's atoms moved by over 1.5 Å lies 1.16 eV lower, in rev-vdW-DF2 on the structures' mesh, and such structures weren't sought for themselves.", "The state at 1.2 Å isn't the lowest that was found. A structure with the guest over 2.4 Å from the site lies 0.56 eV lower, in rev-vdW-DF2 on the structures' mesh, and such structures weren't sought for themselves.", "The state at 3.3 Å has one of the film's atoms 1.3 Å off its site, so its energy includes that rearrangement.", "The state at 4.2 Å has one of the film's atoms 1.3 Å off its site, so its energy includes that rearrangement.", "The state at 4.2 Å isn't the lowest that was found. A structure with the guest over 2.4 Å from the site lies 0.25 eV lower, in rev-vdW-DF2 on the structures' mesh, and such structures weren't sought for themselves."]}, "run_times": ["rev-vdW-DF2 single points on a crystal at several volumes in VASP, 2 runs (1 to 9 atoms): 398 to 716 s each on 16 vCPUs (AMD EPYC).", "RPBE single points on a crystal at several volumes in VASP, 2 runs (1 to 9 atoms): 25 to 119 s each on 16 vCPUs (AMD EPYC).", "BEEF-vdW single points on a crystal at several volumes in VASP, 2 runs (1 to 9 atoms): 386 to 758 s each on 16 vCPUs (AMD EPYC).", "r²SCAN+rVV10 single points on a crystal at several volumes in VASP, 2 runs (1 to 9 atoms): 97 to 454 s each on 16 vCPUs (AMD EPYC).", "a search with the learned potential PET-MAD, 5 runs (76 atoms): 59 to 107 s each on 16 vCPUs (AMD EPYC, Intel Xeon).", "rev-vdW-DF2 relaxation of a slab in VASP, with the learned potential PET-MAD choosing the steps, 12 runs (76 atoms): 348 to 1,126 s each on 16 vCPUs (AMD EPYC, Intel Xeon).", "rev-vdW-DF2 single point on a slab in VASP, with Bader's charges by critic2, 6 runs (76 atoms): 398 to 648 s each on 16 vCPUs (AMD EPYC, Intel Xeon).", "RPBE, BEEF-vdW and r²SCAN+rVV10 single points on a slab in VASP, 5 runs (76 atoms): 2,174 to 3,379 s each on 16 vCPUs (AMD EPYC, Intel Xeon).", "rev-vdW-DF2 test for spin in VASP, 5 runs (76 atoms): 700 to 1,068 s each on 16 vCPUs (AMD EPYC, Intel Xeon).", "rev-vdW-DF2 relaxation of a molecule, and its single points in four functionals, in VASP, 2 runs (2 to 5 atoms): 132 to 153 s each on 16 vCPUs (AMD EPYC)."]}